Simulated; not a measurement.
{"formula": "TiVSn", "space_group": "I4/mmm", "property": "magnetic moments under pressure", "method": {"name": "r²SCAN, from cells of slightly less and more volume with the shape and atoms relaxed, at 0 K", "program": "dft", "known_error": "In our tests of r²SCAN on three strongly magnetic metals, the net moment's fall with pressure was within 12% of the measured one in two of them, but three times too small in YFe₂, and in 29 crystals whose d ln m/d ln V was 1 or more, another meta-GGA found no magnetic order in half, and typically differed by a factor of two in the rest."}, "notes": ["r²SCAN can give V, Cr or Mn moments that are too large, or that the real metal lacks, and may then make it far too soft. In one test, on ten metals in which a third or more of the atoms were of those elements and had at least 1 μB, three bulk moduli were 24 to 43% below the measured ones, and the rest within 18%.", "The values leave out spin–orbit coupling.", "The remaining notes are on the crystal's structure and ground state.", "r²SCAN's large moments on V made several metals' volumes over 5% too large in our tests."], "caution": "The crystal's structure or ground state is in some doubt; see the notes after the results.", "values": {"log_moment_slope_with_log_volume": 3.01, "hydrostatic_bulk_modulus_GPa": 104}, "structure": {"cell": {"a": 3.86, "c": 14.596}, "sites": [["Ti", "4e", 0, 0, 0.1694], ["V", "4c", 0, 0.5, 0], ["Sn", "4e", 0, 0, 0.361]], "relaxed_in": "r²SCAN", "starting_structure": "a calculated one from the Alexandria database"}, "ground_state": {"method": "r²SCAN", "program": "dft", "energy_above_hull_meV_per_atom": 110, "magnetic_order": "antiferromagnetic"}, "notes_on_the_results": {"notes": ["With 2% less and more volume (steps of 0.02 in ln V), and the shape and atoms relaxed, in the same magnetic order, the pressure changes by +2.16 and −1.98 GPa, which is a bulk modulus of 104 GPa. Each 1% of volume changes a by 0.39% and c by 0.22%.", "The integral of the spin density's size, which is 0.61 μB per atom, changes by −6.20% when squeezed and by +5.83% when stretched, so d ln m/d ln V is 3.01.", "The remaining notes are on the crystal's structure and ground state.", "Only some starts reach its moments, and DFT often gives such a metal moments that the real one lacks, so this one's may not be real."]}, "run_times": {"this_property": ["r²SCAN relaxation in a fixed cell, 5 runs (12 atoms, 392 k-points, spin-polarised): from 30 s (2 steps) to 2.8 min (4 steps) on 16 vCPUs (Intel Xeon), summing to 5.4 min."]}}